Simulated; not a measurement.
{"formula": "C12H8Cl2FeN4", "space_group": "P2_1/c", "property": "surface energy and band edges", "of": {"face": "(0 1 0)", "terminations": ["N, with H at 0.47 Å, CH at 0.73 Å, N at 1.29 Å and C at 1.47 Å beneath it as cut", "Cl, with Fe at 0.58 Å beneath it as cut"]}, "method": {"name": "r²SCAN+rVV10 on a slab, with HSE06 for the band edges that are marked so", "program": "dft", "known_error": "Magnets with a gap are untested, and on ten faces of other crystals ionisation energies were on average 0.8 eV too low in r²SCAN and 0.4 eV off in HSE06, and up to 1.7 and 1.1 too low."}, "notes": ["The slab was started in the crystal's magnetic order, and no other was tried at the face.", "The band edges are the crystal's own, and leave out the face's states in the gap, which either side may hold.", "Layers, chains or molecules can stay where the learned potential left them, with forces under the limit, so the outer atoms' moves are unsure.", "The moments are sizes, for each element's outermost atoms, however deep those lie. Each is within a sphere whose radius is about 0.4 of its atom's shortest bond, so a change in that bond at the face changes the value by that alone.", "The cut breaks 2.2 Fe–N (2.14 Å) bonds per nm², for the two new faces together.", "The slab's two sides differ, so its energy and stress are their means, and any pair of numbers is in the order of the terminations.", "The slab's atoms weren't shaken in DFT, so any distortion that orders the orbitals at the face may have been missed. In our tests with a U on six faces whose ions have a choice of orbitals, shaking lowered two surface energies, by 12 and 23%.", "The slab is bare and stoichiometric. A learned potential (PET-OMat) chose its cut and starting positions, from which r²SCAN+rVV10 relaxed it, with its middle held. A reconstruction may have been missed.", "The remaining notes are on the crystal's structure and ground state.", "Without a U, the gap in r²SCAN+rVV10 of a compound with moments on an open d shell can be several times too narrow.", "r²SCAN+rVV10 can choose the wrong magnetic order, or give one to a crystal that really has none."], "caution": "Some of these results are doubtful; see the notes after them.", "values": {"mean_surface_energy_J_per_m2": 0.3, "ionisation_energy_eV": [5.08, 5.72], "electron_affinity_eV": [4.11, 4.75], "ionisation_energy_hse06_eV": [5.95, 6.99], "electron_affinity_hse06_eV": [3.65, 4.69], "empty_surface_states_below_conduction_bottom_eV": 0.13, "mean_tensile_surface_stress_averaged_over_directions_N_per_m": 0.1, "outer_atoms_move_out_from_slab_middle_A": [{"N": -0.02}, {"Cl": 0.24}], "moment_within_spheres_of_topmost_atoms_μB": [{"Fe": 3.47}, {"Fe": 3.37}], "their_moment_within_spheres_in_the_crystal_μB": [{"Fe": 3.47}, {"Fe": 3.47}]}, "structure": {"cell": {"a": 3.539, "b": 13.544, "c": 13.088, "beta": 101.47}, "sites": [["Fe", "2a", 0, 0, 0], ["C", "4e", 0.0255, 0.161, 0.3641], ["C", "4e", 0.0917, 0.2225, 0.0061], ["C", "4e", 0.1283, 0.1814, 0.4709], ["C", "4e", 0.1086, 0.7391, 0.2014], ["C", "4e", 0.1289, 0.6669, 0.6611], ["C", "4e", 0.2807, 0.1085, 0.5459], ["N", "4e", 0.0291, 0.6476, 0.5583], ["N", "4e", 0.4154, 0.0525, 0.6095], ["H", "4e", 0.0504, 0.0871, 0.3348], ["H", "4e", 0.17, 0.2048, 0.0883], ["H", "4e", 0.1983, 0.7268, 0.2844], ["H", "4e", 0.2274, 0.6046, 0.7112], ["Cl", "4e", 0.3976, 0.5428, 0.3737]], "relaxed_in": "r²SCAN+rVV10", "starting_structure": "a measured one from the Crystallography Open Database", "slab": {"atoms": 216, "thickness_A": 27.1, "surface_cell": {"a": 7.08, "b": 13.09, "gamma": 78.5}}}, "ground_state": {"method": "r²SCAN+rVV10", "program": "dft", "energy_above_hull_meV_per_atom": 283, "magnetic_order": "antiferromagnetic"}, "notes_on_the_results": {"notes": ["Relaxing moves Cl atoms by up to 3.3 Å, so the values are of a face that has rearranged, and may no longer end as it was cut.", "The remaining notes are on the crystal's structure and ground state.", "Its volume ends 6% smaller than in the measured structure from which it began. The calculation leaves out thermal and zero-point expansion.", "An atom of Fe has a shortest bond of 2.14 Å, against 2.28 in the starting structure."]}, "run_times": {"this_property": ["The learned potential PET-OMat, first guess at the structure, which DFT may not use (108 atoms): 30 s on 4 vCPUs (AMD EPYC).", "The learned potential PET-OMat, screening and relaxations of candidate slabs, 4 runs: from 11 s (at most 96 atoms) to 9.8 min (at most 200 atoms, 1 face) on 16 vCPUs (AMD EPYC), summing to 20 min.", "r²SCAN+rVV10 relaxation in a fixed cell, 4 runs (8 k-points, spin-polarised, cell with vacuum): from 4.3 min (108 atoms, 10 steps) to 13 min (216 atoms, 13 steps) on 16 vCPUs (AMD EPYC), summing to 34 min.", "r²SCAN+rVV10 single point, 9 runs (spin-polarised): from 47 s (108 atoms, 6 k-points, cell with vacuum) to 9.2 min (216 atoms, 12 k-points, cell with vacuum) on 16 vCPUs (AMD EPYC), summing to 29 min.", "r²SCAN+rVV10 single point with band energies, 4 runs (spin-polarised): from 27 s (108 atoms, 6 k-points, bands at 1 k-point) to 9.6 min (216 atoms, 12 k-points, bands at 17 k-points, cell with vacuum) on 16 vCPUs (AMD EPYC), summing to 19 min.", "HSE06 single point with band energies (108 atoms, 4 k-points, bands at 2 k-points, spin-polarised): 3.2 min on 32 vCPUs (AMD EPYC).", "HSE06 single point, 2 runs (108 atoms, 6 k-points, spin-polarised, cell with vacuum): 10 to 13 min each on 16 vCPUs (AMD EPYC).", "Together these used 35 vCPU-hours.", "These runs were for 2 cuts of its faces together."]}}